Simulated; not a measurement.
{"formula": "TmHg3", "space_group": "P6_3/mmc", "property": "relaxed structure and formation energy", "method": {"name": "r²SCAN", "program": "our DFT code", "known_error": "On compounds of trivalent lanthanides with 4f in the core in our tests, it missed measured volumes by 1.5% and five formation enthalpies by 0.1 eV per atom on average. Its competing phases and elements may have used one too. Put on one zero, their energies agreed within 0.13 meV per atom in nine of ten, but about one magnetic run in fifty ended in another state."}, "notes": ["A learned potential took the relaxation's first steps, and DFT finished it. No distortion of lower symmetry was looked for, except any that an order of spins or orbitals brings, so the crystal may be unstable against one.", "The values with spin–orbit coupling rest on a further run, with no atom moved. All the others leave it out. In our tests on six compounds, our DFT code and VASP differed by 0.01 eV per atom on average in the coupling's effect on the formation energy. The coupling's change in the states at the Fermi level is from a coarse mesh of k-points, which in our tests left it up to 0.06 per eV per atom off.", "The hull is built from a list of measured and predicted phases of these elements, in the same method. Most of those were relaxed by a learned potential and then loosely by DFT, which in a few left the potential's cell as it was.", "The states at the Fermi level are averaged over about 0.1 eV.", "Tm is calculated as trivalent, with its 4f electrons held in the core, so their moment and levels are left out. Its PAW file is pslibrary's, regenerated with an added f projector that was set by agreement with VASP.", "Holding 4f in the core leaves false steps in formation energy from one lanthanide to the next. The energy above the hull mostly cancels these steps. A frozen 4f shell overstates the lanthanides' contraction. In our r²SCAN tests against measured cells, insulators' volumes were typically 2% too large with Pr or Nd and 1 to 2% too small with Dy to Tm, against 0.5% too large with Y, La or Lu.", "Its values with spin–orbit coupling are our DFT code's without it, plus the changes that VASP finds in r²SCAN, since our DFT code can't add it with our PAW files that hold 4f electrons in the core."], "values": {"formation_energy_eV_per_atom": -0.385, "energy_above_hull_meV_per_atom": 0, "band_gap_eV": 0.0, "states_at_fermi_level_per_eV_per_atom": 0.43, "unenhanced_sommerfeld_coefficient_mJ_per_K2_per_mol_of_atoms": 1.02, "density_g_per_cm3": 14.11, "volume_Å3_per_atom": 22.68, "magnetic_order_without_4f_moments": "none", "formation_energy_with_spin_orbit_eV_per_atom": -0.408, "band_gap_with_spin_orbit_eV": 0.0, "states_at_fermi_level_with_spin_orbit_per_eV_per_atom": 0.47, "dimensions_of_bonding": 3, "is_polar": false, "nearest_neighbours_Å": {"Tm–Hg": 3.09}, "neighbours": {"Tm": "12 Hg (6 at 3.09 and 6 at 3.27 Å) [anticuboctahedron]", "Hg": "4 Tm (2 at 3.09 and 2 at 3.27 Å) and 8 Hg (4 at 3.10, 2 at 3.25 and 2 at 3.28 Å) [anticuboctahedron]"}, "lowest_mixture_of_other_formulas": [{"formula": "TmHg5", "space_group": "Cmmm", "share_of_atoms": 0.6, "formation_energy_eV_per_atom": -0.238, "structure_is_from": "Alexandria"}, {"formula": "Tm3Hg5", "space_group": "Cmcm", "share_of_atoms": 0.4, "formation_energy_eV_per_atom": -0.513, "structure_is_from": "OQMD"}], "energy_above_that_mixture_meV_per_atom": -37}, "structure": {"cell": {"a": 6.531, "c": 4.911}, "sites": [["Tm", "2c", "1/3", "2/3", 0.25], ["Hg", "6h", 0.8328, 0.6656, 0.25]], "relaxed_in": "r²SCAN", "before_relaxation": {"source": "a calculated one from the Materials Project", "space_group": "P6_3/mmc", "cell": {"a": 6.547, "c": 4.923}, "sites": [["Tm", "2c", "1/3", "2/3", 0.25], ["Hg", "6h", 0.833, 0.666, 0.25]]}}, "notes_on_the_results": {"notes": ["The formation energy is relative to hcp Tm (taken without spin, though weak 5d moments would lower it by about 25 meV per atom) and solid Hg.", "Another structure of this formula, one built by analogy with a form of TmCd₃, in space group Cmcm, lies 1 meV per atom below the crystal, which counts as a tie, and has nearly the same volume.", "The relaxed crystal is itself among the listed phases, one from the Materials Project, and the Materials Project or the COD lists a sample in its space group.", "No lower state came from starting with parallel or opposed spins."]}, "run_times": {"relaxation_and_ground_state": ["Our DFT code, r²SCAN single point, 10 runs (8 atoms): from 6 s (189 k-points, light settings) to 21 s (189 k-points, spin-polarised, light settings) on 4 vCPUs (AMD EPYC), summing to 2.0 min.", "Our DFT code, r²SCAN single point, 3 runs (16 atoms, spin-polarised, light settings): from 13 s (126 k-points) to 19 s (144 k-points) on 16 vCPUs (AMD EPYC), summing to 46 s.", "Our DFT code, r²SCAN relaxation (8 atoms, 288 k-points, 5 steps): 23 s on 4 vCPUs (AMD EPYC).", "Our DFT code, r²SCAN relaxation (8 atoms, 640 k-points, 5 steps): 12 s on 16 vCPUs (AMD EPYC).", "Our DFT code, r²SCAN single point with band energies (8 atoms, 288 k-points, bands at 120 k-points): 20 s on 4 vCPUs (AMD EPYC)."]}}